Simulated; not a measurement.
{"material": "amorphous SiO₂/largely crystalline HfO₂ with an oxide layer of 50% Be and 50% Ga", "family": "dipole layers between amorphous silica and largely crystalline hafnia", "design": {"dopant": "Be", "codopant": "Ga", "share": 50}, "added_cations_1e14_per_cm2": {"Be": 3.63, "Ga": 3.63}, "method": "Learned potentials made this structure. NEP89 quenched the two films, and PET-MAD relaxed them, and then, with every mass set to 25 u, melted the middle of the stack at 5000 K, held it at 3200 K for 4.5 ps, cooled it to 1400 K in 9 ps and then to 100 K, and relaxed it. r²SCAN at 500 eV (PAW, Γ point, dipole correction) then relaxed it for up to 12 steps, towards 0.12 eV/Å. Atoms tagged 0 stayed where the potentials put them, and those tagged 2 moved as one body. The undoped stacks' and crystalline oxides' values were calculated beforehand in the DFT code, with the same PAW files. A threshold shift is the vacuum step of a blank, which is the same stack with a layer of HfO₂, less this stack's.", "check_against_measurements": "This method missed its check: for six elements, differences between mean shifts were 0.32 V off, where 0.25 was allowed and predicting no change gives 0.44. That supports a large change's direction, and not its size. The other quantities are unchecked. No measured shift was compared for Be. No measured shift was compared for Ga.", "limits": "There is no silicon channel, gate metal or fixed charge, and the layer was put at the interface by hand. The potentials have no explicit long-range electrostatics. PET-MAD's energies favour large dipoles more than r²SCAN's do, so it probably exaggerates differences between layers. The slab's free faces can set its gap. The melt's height is fixed by an assumed volume for each oxide, which the added thickness mostly repeats.", "note": "This is one small glass. Its step scatters from glass to glass by 0.6 to 1.2 V, depending on the layer, so only the mean of many is a prediction. A state's shares are as the DFT code divides it among the atoms, and another division would give other shares.", "zero_of_the_shifts": "The blank only adds HfO₂ to HfO₂, which should shift nothing, yet its vacuum step lies 0.26 ± 0.05 V from that of the stack with no layer, for an unknown cause. So the zero of these shifts is unsure by about that much, and those from the blank were mostly more negative than the measured ones.", "threshold_shift_of_all_cells_V": {"mean": 0.03, "standard_error": 0.076, "cells": 126, "mean_from_the_stack_with_no_layer": 0.293}, "r2SCAN": {"vacuum_step_hafnia_less_silica_eV": -1.334, "slab_gap_eV": 4.424, "highest_filled_state_shares": {"O": 0.94, "Si": 0.03, "Hf": 0.01, "Ga": 0.01, "Be": 0.02}, "lowest_empty_state_shares": {"O": 0.42, "Si": 0.01, "Hf": 0.54, "Ga": 0.03, "Be": 0.0}, "threshold_shift_V": -0.292, "largest_force_left_eV_per_angstrom": 0.113, "dopants": {"Be": {"effective_coordination_number": 3.3, "oxygen_bond_angstrom": 1.589, "share_of_its_oxygens_on_Si": 0.55, "share_of_its_oxygens_on_Hf": 0.45}, "Ga": {"effective_coordination_number": 4.08, "oxygen_bond_angstrom": 1.863, "share_of_its_oxygens_on_Si": 0.31, "share_of_its_oxygens_on_Hf": 0.69}}, "Si_O_Si_bridges": 43, "oxygens_on_one_Si": 10, "O_O_bonds": 0}, "structure_from_the_learned_potentials": {"cell_angstrom": [10.5, 10.5, 28.0], "elements": "O Si O O O O O O O O O O O Si Si Si O O Si Si O O O O Si Si O Si Si O Si O Si O O O O Si O Si Si O O O Si O O O O O Si O O O O O O O Si O Si O Si O O Si Si Si Si O O O O Hf O O O Hf O O O Hf O O Hf O O Hf Hf O O Hf O O O O Hf O O O O Hf Hf O Hf O Hf Hf O Hf O O O Hf O O Hf O O Hf O O O Hf Hf O Hf O O O O Hf Hf O O Hf O O O O O Hf O O O Ga O Ga Be O O Be Be O Be O O O O Ga Ga O", "tags": "100110001110111100110010000011100110110001111101011010011110000111001100121121222111221122211111122121222221211212221121221121112212211221112221111111111111111111", "positions_angstrom": [[7.767, 8.84, 12.13], [8.002, 7.991, 6.107], [7.133, 3.147, 7.478], [7.878, 6.587, 9.536], [1.755, 6.121, 10.993], [8.863, 3.274, 5.57], [6.727, 7.056, 5.72], [1.797, 2.548, 8.557], [10.261, 7.361, 12.234], [4.341, 4.363, 12.512], [3.225, 4.095, 10.182], [3.029, 1.208, 6.643], [10.187, 9.911, 12.235], [6.41, 9.712, 11.886], [0.709, 2.51, 12.138], [3.638, 3.296, 11.508], [7.755, 9.486, 5.445], [6.931, 1.698, 5.221], [5.87, 4.909, 12.265], [3.468, 8.977, 12.312], [6.109, 5.636, 7.853], [7.339, 0.576, 7.581], [0.59, 4.375, 9.577], [2.779, 5.827, 8.458], [5.842, 5.8, 6.266], [6.678, 1.872, 8.348], [9.803, 2.257, 8.026], [6.895, 0.259, 6.022], [4.691, 9.045, 9.576], [1.203, 5.744, 13.782], [1.258, 6.724, 12.394], [10.271, 7.116, 8.238], [10.006, 3.238, 6.707], [2.682, 10.187, 12.993], [6.811, 3.57, 12.009], [5.298, 10.439, 6.025], [6.225, 5.855, 13.529], [6.356, 2.181, 11.328], [10.113, 4.796, 7.153], [2.876, 5.554, 6.859], [8.895, 7.682, 8.896], [7.077, 2.028, 9.892], [0.494, 1.526, 13.439], [5.919, 9.853, 10.334], [9.383, 8.677, 11.687], [3.994, 10.039, 18.79], [8.03, 8.326, 7.691], [5.873, 5.599, 10.759], [1.516, 6.285, 6.274], [5.105, 9.072, 12.676], [5.751, 1.778, 15.501], [4.183, 9.732, 8.19], [6.796, 0.846, 12.265], [0.881, 2.665, 6.058], [4.234, 6.1, 6.135], [9.343, 8.675, 10.068], [2.556, 7.662, 12.857], [3.479, 8.93, 10.67], [2.051, 5.119, 9.754], [3.01, 3.944, 6.665], [10.464, 6.344, 6.814], [6.355, 4.455, 5.45], [4.367, 0.51, 7.228], [10.458, 3.856, 12.536], [0.178, 2.003, 10.66], [6.28, 6.311, 9.346], [2.219, 2.569, 6.977], [7.271, 3.165, 5.865], [0.359, 2.772, 9.247], [5.32, 7.61, 9.237], [9.401, 7.14, 5.808], [5.075, 1.674, 8.131], [4.09, 7.48, 15.451], [9.182, 10.13, 22.351], [5.696, 4.021, 17.415], [0.437, 10.021, 18.866], [5.682, 8.667, 20.958], [9.062, 5.747, 18.684], [2.182, 0.89, 20.771], [2.183, 3.415, 20.96], [7.432, 0.924, 22.727], [7.533, 8.337, 17.427], [4.743, 2.145, 11.179], [8.854, 4.229, 17.292], [7.431, 7.548, 21.248], [3.93, 6.175, 22.719], [9.479, 1.713, 17.023], [0.214, 3.245, 17.235], [2.182, 10.132, 22.352], [3.933, 8.983, 22.779], [9.18, 0.884, 20.768], [5.743, 0.569, 18.651], [7.356, 4.714, 19.188], [0.376, 2.048, 19.149], [1.991, 7.196, 16.959], [7.365, 7.209, 19.114], [3.694, 3.4, 17.17], [3.932, 0.924, 22.723], [2.182, 8.665, 20.96], [6.462, 1.588, 16.987], [5.683, 6.141, 20.766], [2.037, 5.895, 18.655], [3.932, 2.3, 21.252], [9.182, 3.41, 20.963], [5.682, 4.884, 22.348], [7.429, 3.734, 22.778], [3.93, 7.551, 21.249], [0.414, 8.612, 17.432], [7.431, 8.982, 22.774], [3.803, 8.56, 17.333], [4.013, 2.056, 18.924], [0.433, 3.731, 22.778], [3.742, 4.815, 18.748], [5.683, 10.133, 22.351], [9.184, 8.662, 20.96], [0.429, 6.172, 22.728], [9.206, 0.658, 18.654], [6.239, 6.645, 16.861], [9.185, 6.134, 20.767], [2.198, 0.736, 18.619], [2.176, 6.139, 20.769], [3.933, 3.734, 22.777], [4.135, 4.886, 15.485], [2.59, 6.082, 15.336], [0.432, 7.545, 21.253], [10.456, 3.44, 15.114], [5.674, 5.683, 18.665], [2.005, 2.151, 17.214], [0.433, 8.981, 22.779], [7.431, 6.175, 22.719], [7.535, 8.795, 15.311], [2.182, 4.883, 22.351], [7.431, 2.297, 21.253], [0.551, 7.364, 19.108], [3.954, 7.311, 18.906], [0.432, 2.296, 21.252], [5.682, 3.417, 20.957], [7.399, 9.906, 18.811], [8.706, 1.049, 14.424], [6.621, 2.676, 14.513], [5.685, 0.891, 20.77], [9.182, 4.882, 22.351], [0.43, 0.922, 22.723], [0.385, 4.753, 18.758], [0.26, 9.353, 15.029], [9.014, 9.924, 15.191], [5.641, 9.406, 16.911], [5.533, 6.122, 15.207], [0.258, 4.374, 13.918], [2.184, 9.718, 17.114], [1.975, 4.694, 16.75], [6.238, 9.593, 15.454], [7.233, 1.336, 13.92], [2.324, 2.646, 12.125], [9.906, 2.092, 14.477], [9.162, 9.679, 17.091], [6.052, 0.36, 14.697], [7.491, 1.973, 19.161], [9.264, 7.173, 17.231], [0.948, 10.199, 13.516], [7.345, 3.266, 17.809], [4.22, 2.049, 15.794]]}, "structure_after_r2SCAN": {"cell_angstrom": [10.5, 10.5, 28.0], "elements": "O Si O O O O O O O O O O O Si Si Si O O Si Si O O O O Si Si O Si Si O Si O Si O O O O Si O Si Si O O O Si O O O O O Si O O O O O O O Si O Si O Si O O Si Si Si Si O O O O Hf O O O Hf O O O Hf O O Hf O O Hf Hf O O Hf O O O O Hf O O O O Hf Hf O Hf O Hf Hf O Hf O O O Hf O O Hf O O Hf O O O Hf Hf O Hf O O O O Hf Hf O O Hf O O O O O Hf O O O Ga O Ga Be O O Be Be O Be O O O O Ga Ga O", "tags": "100110001110111100110010000011100110110001111101011010011110000111001100121121222111221122211111122121222221211212221121221121112212211221112221111111111111111111", "positions_angstrom": [[7.819, 9.0, 12.073], [8.002, 7.991, 6.107], [7.133, 3.147, 7.478], [7.876, 6.61, 9.564], [1.727, 6.268, 10.872], [8.863, 3.274, 5.57], [6.727, 7.056, 5.72], [1.797, 2.548, 8.557], [10.27, 7.541, 12.123], [4.377, 4.392, 12.502], [3.16, 4.138, 10.237], [3.029, 1.208, 6.643], [10.242, 10.087, 12.113], [6.443, 9.832, 11.821], [0.737, 2.568, 12.164], [3.638, 3.323, 11.525], [7.755, 9.486, 5.445], [6.931, 1.698, 5.221], [5.868, 4.995, 12.179], [3.527, 9.042, 12.309], [6.109, 5.636, 7.853], [7.339, 0.576, 7.581], [0.573, 4.39, 9.548], [2.779, 5.827, 8.458], [5.842, 5.8, 6.266], [6.678, 1.872, 8.348], [9.803, 2.257, 8.026], [6.895, 0.259, 6.022], [4.714, 9.071, 9.562], [1.116, 5.914, 13.631], [1.226, 6.848, 12.264], [10.271, 7.116, 8.238], [10.006, 3.238, 6.707], [2.713, 10.222, 12.994], [6.85, 3.706, 11.844], [5.298, 10.439, 6.025], [6.25, 6.043, 13.347], [6.373, 2.291, 11.252], [10.113, 4.796, 7.153], [2.876, 5.554, 6.859], [8.895, 7.682, 8.896], [7.128, 2.06, 9.857], [0.504, 1.674, 13.536], [5.933, 9.917, 10.282], [9.414, 8.859, 11.584], [3.916, 10.438, 18.484], [8.03, 8.326, 7.691], [5.77, 5.655, 10.677], [1.516, 6.285, 6.274], [5.162, 9.177, 12.645], [5.691, 2.117, 15.205], [4.183, 9.732, 8.19], [6.825, 0.958, 12.165], [0.881, 2.665, 6.058], [4.234, 6.1, 6.135], [9.332, 8.778, 9.979], [2.597, 7.686, 12.843], [3.519, 8.946, 10.677], [2.015, 5.147, 9.736], [3.01, 3.944, 6.665], [10.464, 6.344, 6.814], [6.355, 4.455, 5.45], [4.367, 0.51, 7.228], [10.567, 3.99, 12.348], [0.229, 2.015, 10.678], [6.279, 6.351, 9.312], [2.219, 2.569, 6.977], [7.271, 3.165, 5.865], [0.361, 2.773, 9.257], [5.359, 7.667, 9.174], [9.401, 7.14, 5.808], [5.075, 1.674, 8.131], [4.134, 7.926, 15.151], [9.146, 10.554, 22.006], [5.649, 4.439, 17.072], [0.374, 10.443, 18.516], [5.646, 9.09, 20.613], [9.0, 6.104, 18.377], [2.146, 1.313, 20.426], [2.147, 3.838, 20.615], [7.397, 1.347, 22.382], [7.478, 8.726, 17.171], [4.766, 2.217, 11.118], [8.833, 4.51, 17.05], [7.395, 7.972, 20.903], [3.895, 6.598, 22.374], [9.73, 1.965, 16.491], [0.262, 3.698, 16.937], [2.147, 10.555, 22.008], [3.897, 9.406, 22.434], [9.144, 1.308, 20.423], [5.69, 0.944, 18.349], [7.288, 5.104, 18.88], [0.282, 2.473, 18.783], [1.991, 7.623, 16.621], [7.318, 7.593, 18.812], [3.658, 3.825, 16.828], [3.897, 1.348, 22.378], [2.147, 9.088, 20.615], [6.387, 1.966, 16.7], [5.647, 6.564, 20.421], [2.001, 6.32, 18.323], [3.896, 2.723, 20.907], [9.146, 3.833, 20.618], [5.646, 5.307, 22.003], [7.393, 4.158, 22.433], [3.895, 7.974, 20.904], [0.361, 9.006, 17.089], [7.395, 9.406, 22.43], [3.737, 8.977, 17.026], [4.006, 2.456, 18.596], [0.398, 4.155, 22.433], [3.696, 5.22, 18.427], [5.647, 10.556, 22.006], [9.148, 9.085, 20.615], [0.394, 6.596, 22.383], [9.18, 1.084, 18.253], [6.22, 7.022, 16.597], [9.15, 6.557, 20.422], [2.154, 1.129, 18.287], [2.141, 6.562, 20.424], [3.897, 4.157, 22.432], [4.091, 5.339, 15.217], [2.582, 6.54, 14.996], [0.396, 7.968, 20.908], [10.361, 3.755, 14.92], [5.61, 6.082, 18.362], [2.015, 2.571, 16.925], [0.397, 9.404, 22.434], [7.396, 6.599, 22.374], [7.393, 9.021, 15.022], [2.146, 5.306, 22.006], [7.395, 2.72, 20.908], [0.558, 7.799, 18.771], [3.917, 7.719, 18.584], [0.397, 2.72, 20.907], [5.646, 3.84, 20.612], [7.378, 10.319, 18.528], [8.647, 1.198, 14.242], [6.665, 2.924, 14.247], [5.649, 1.314, 20.426], [9.146, 5.305, 22.006], [0.394, 1.345, 22.378], [0.352, 5.19, 18.464], [0.186, 9.41, 14.834], [8.929, 10.029, 14.841], [5.6, 9.78, 16.679], [5.539, 6.517, 14.956], [0.206, 4.573, 13.713], [2.127, 10.152, 16.765], [1.918, 5.11, 16.43], [6.108, 9.857, 15.182], [7.23, 1.531, 13.75], [2.37, 2.605, 12.16], [9.829, 2.21, 14.794], [9.07, 10.039, 16.768], [5.926, 0.654, 14.484], [7.496, 2.379, 18.808], [9.212, 7.54, 16.951], [0.968, 10.385, 13.439], [7.25, 3.673, 17.499], [4.177, 2.502, 15.427]]}, "run_times": ["melt and quench of 2 cells with the learned potential PET-MAD, 64 runs (162 atoms): 2,162 to 5,181 s each on 4 vCPUs (AMD EPYC, Intel Xeon).", "r²SCAN relaxation, 127 runs (162 atoms): 99 to 544 s each on 16 vCPUs (AMD EPYC, Intel Xeon).", "HSE06 single point, 4 runs (162 atoms): 390 to 727 s each on 16 vCPUs (AMD EPYC, Intel Xeon)."]}